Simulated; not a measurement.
{"formula": "CsAs", "space_group": "P-62m", "property": "spin–orbit splittings at the band edges", "method": {"name": "r²SCAN with spin–orbit coupling", "program": "dft", "known_error": "In our tests on 11 semiconductors with no atom heavier than tellurium, r²SCAN's split-off energies were typically 5% under the measured ones (in Carrier and Wei, arXiv:cond-mat/0403409), while its gaps are usually too narrow, and its spin splittings have had only one test against measurement (Sakano et al., arXiv:1205.3005)."}, "notes": ["The bands, and so the gap, were made self-consistent with spin–orbit coupling, with no atom moved.", "Coordinates of k are in the reciprocal axes of the conventional cell.", "The remaining notes are on the crystal's structure and ground state.", "A real form can lie above another if it is made at high pressure or temperature. DFT can also misrank two forms, as r²SCAN puts rutile above anatase, and hcp Co above bcc."], "caution": "The crystal's structure or ground state is in some doubt; see the notes after the results.", "structure": {"cell": {"a": 12.114, "c": 10.5}, "sites": [["Cs", "2e", 0, 0, 0.1782], ["Cs", "4h", "1/3", "2/3", 0.1784], ["Cs", "6i", 0.3015, 0, 0.2683], ["Cs", "6i", 0.6291, 0, 0.316], ["As", "3f", 0.5337, 0, 0], ["As", "3g", 0.8834, 0, 0.5], ["As", "6j", 0.1176, 0.7695, 0], ["As", "6k", 0.2236, 0.5435, 0.5]], "relaxed_in": "r²SCAN+rVV10", "starting_structure": "a measured one from the Crystallography Open Database"}, "values": {"r²SCAN_gap_without_the_coupling_eV": 0.73, "r²SCAN_gap_with_the_coupling_eV": 0.73, "valence_top_at": "M", "conduction_bottom_at": "near k = (0.17, 0.08, 0)", "valence_spin_splitting_meV": 0, "valence_spin_splitting_coefficient_α_eV_Å": "under 0.05", "conduction_spin_splitting_meV": 2}, "ground_state": {"method": "r²SCAN+rVV10", "program": "dft", "energy_above_hull_meV_per_atom": 24, "magnetic_order": "none"}, "notes_on_the_results": {"notes": ["Without the coupling, neither edge is a threefold level that lies clear of the other bands, so no split-off energy is given.", "Spins at the valence edge: the band's two branches lie within 1 meV of each other. Near M they have no splitting that is linear in k, or one with a coefficient under 0.05 eV Å. The fit gives about 0.007, which is too small to be resolved here.", "Spins at the conduction edge: the band's two branches lie 2.0 meV apart. The edge lies 0.132 Å⁻¹ from Γ, where time reversal makes them meet, and 60 meV lower than the band there. That is more than the splitting, so the edge has been moved by something else, and no linear coefficient describes it.", "The remaining notes are on the crystal's structure and ground state.", "The crystal lies 24 meV per atom above another structure of this formula, one built by analogy with a form of CsSb, in space group P2_1/c.", "At its size, the gap in r²SCAN+rVV10 is typically 20 to 40% too narrow, by our tests, and can be under half the real one."]}, "run_times": {"this_property": ["r²SCAN single point (36 atoms, 12 k-points): 28 s on 4 vCPUs (AMD EPYC).", "r²SCAN single point (36 atoms, 36 k-points): 19 s on 16 vCPUs (AMD EPYC).", "r²SCAN single point with band energies, 2 runs (36 atoms, 3×3×3 k-mesh): 53 s (bands at 26 k-points) and 77 s (bands at 41 k-points) on 16 vCPUs (AMD EPYC).", "r²SCAN+SOC single point with band energies (36 atoms, 3×3×3 k-mesh, with a search for the band edges over many further k-points): 7.6 min on 16 vCPUs (Intel Xeon).", "Together these used 2.7 vCPU-hours."]}}